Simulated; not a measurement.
{"formula": "TlLuS2", "space_group": "P6_3/mmc", "property": "orbital make-up of the electronic states", "method": {"name": "r²SCAN+rVV10, with Löwdin's projections of the states", "program": "our DFT code", "known_error": "In our tests on 61 crystals, our DFT code and VASP agreed within 0.05 eV on a centre and 1 point on a share nine times in ten, but another choice of orbitals often changes a share by 10 to 60% of itself, and typically moves a centre by 0.1 eV, or by 0.3 for an early metal's d and 0.7 for a metal's p."}, "notes": ["Our DFT code projects the states on free atoms' orbitals, made orthogonal by Löwdin's method, and our own script averages over energy, so counts and shares are approximate.", "A shell's centre is the mean energy of the middle 80% of its filled states, over all its element's atoms, and its marks are the means around their 10% and 90% points. Its count includes its share of the bonds, so a formally empty shell has one too.", "Energies are from the valence-band top, and states are counted down to −12 eV, or −17 for Tl 6s, Tl 6p, Lu 5d and S 3p. A shell may have gaps between its marks, so its centre is a mean and needn't be a level. Weight in a distant band can pull a mark far out, and the centre too.", "The shares of the highest filled and the lowest empty state are means over any states that are degenerate with them. Those within 0.3 eV can differ, since a flatter band nearby can outweigh that state.", "The rest of the states lies in shells that aren't named, such as most elements' outer s, or in no orbital, as between the atoms. Most metals' empty p shells aren't projected on, so their neighbours' counts and shares take in part of that weight.", "The d shell of Lu is wide enough to take in part of the neighbours' states, so its weight in the filled states can be too high.", "r²SCAN puts Lu's filled 4f levels too high, so their centre is too shallow.", "These states are calculated without spin–orbit coupling, which would split Lu 4f and Tl 6p.", "The remaining notes are on the crystal's structure and ground state.", "The gap in r²SCAN+rVV10 is typically 20 to 30% too narrow, by our tests.", "With spin–orbit coupling a gap in r²SCAN+rVV10 is usually too narrow, so it needn't be nearer the real one than the gap without."], "values": {"filled_shells": {"Tl 6s": {"electrons_per_atom": 1.9, "centre_eV": -4.71, "lower_mark_eV": -6.5, "upper_mark_eV": -1.5}, "Tl 6p": {"electrons_per_atom": 0.9, "centre_eV": null, "lower_mark_eV": null, "upper_mark_eV": -2.2}, "Lu 5d": {"electrons_per_atom": 1.9, "centre_eV": null, "lower_mark_eV": null, "upper_mark_eV": -1.9}, "Lu 4f": {"electrons_per_atom": 14.0, "centre_eV": -4.51, "lower_mark_eV": -4.6, "upper_mark_eV": -4.4}, "S 3p": {"electrons_per_atom": 4.7, "centre_eV": -2.73, "lower_mark_eV": -4.6, "upper_mark_eV": -1.4}}, "shares_within_0.3_eV_of_the_valence_band_top_percent": {"S 3p": 77, "Tl 6s": 18, "Lu 4f": 1, "Lu 5d": 1, "Tl 6p": 1, "the rest": 2}, "shares_within_0.3_eV_of_the_conduction_band_bottom_percent": {"Tl 6p": 68, "S 3p": 14, "Lu 5d": 5, "Tl 6s": 1, "the rest": 12}, "shares_of_the_highest_filled_state_percent": {"S 3p": 78, "Tl 6s": 19, "Lu 4f": 1, "the rest": 2}, "shares_of_the_lowest_empty_state_percent": {"Tl 6p": 74, "Lu 5d": 8, "S 3p": 7, "the rest": 11}}, "structure": {"cell": {"a": 3.889, "c": 14.977}, "sites": [["Tl", "2c", "1/3", "2/3", 0.25], ["Lu", "2a", 0, 0, 0], ["S", "4f", "1/3", "2/3", 0.5981]], "relaxed_in": "r²SCAN+rVV10", "starting_structure": "a calculated one from the Alexandria database"}, "ground_state": {"method": "r²SCAN+rVV10", "program": "our DFT code", "energy_above_hull_meV_per_atom": 0, "magnetic_order": "none"}, "notes_on_the_results": {"notes": ["Part of Tl 6p lies far down, among the s bands, which pull its lower mark down to −12.7 eV, and can pull its centre too, which comes out at −5.33 eV, so neither is given as a value.", "Part of Lu 5d lies far down, among the s bands, which pull its lower mark down to −12.6 eV, and can pull its centre too, which comes out at −4.50 eV, so neither is given as a value."]}, "run_times": {"this_property": ["Our DFT code, r²SCAN+rVV10 single point with density of states (8 atoms, 192 k-points, 1,156-point k-mesh for the density of states): 6 s on 16 vCPUs (AMD EPYC)."]}}